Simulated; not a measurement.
{"formula": "HgSe", "space_group": "F-43m", "property": "the elastic constants, and the bulk, shear and Young's moduli", "method": {"name": "small strains, starting from the crystal as relaxed in PBEsol", "program": "our DFT code", "run_in": "PBEsol", "as_run": ["Our DFT code strained the relaxed crystal, in PBEsol."], "in_general": "The cell is strained slightly along each independent direction, its atoms are relaxed, and the elastic constants are read from the stresses, in the ground state's own method and magnetic order. The moduli are Hill's means for a dense polycrystal at 0 K. They say how a perfect crystal gives at first, and nothing of when it yields or breaks. Our DFT code, VASP or ABINIT gives the forces and stresses, and our own scripts fit the constants to them. Outside our DFT code they also relax the atoms, and they correct VASP's stress for its cutoff."}, "notes": ["Our DFT code strained the relaxed crystal, in PBEsol."], "values": {"bulk_modulus_in_GPa": 51, "shear_modulus_in_GPa": 14, "Young's_modulus_in_GPa": 40}, "structure": {"cell": {"a": 6.133}, "sites": [["Hg", "4a", 0, 0, 0], ["Se", "4c", 0.25, 0.25, 0.25]], "relaxed_in": "PBEsol", "starting_structure": "a measured one from the Crystallography Open Database"}, "notes_on_the_results": {"notes": ["Elastic constants in GPa (atoms relaxed under strains of about 2%): C₁₁ = 61.4, C₁₂ = 46.5, C₄₄ = 22.3.", "A polycrystal, by Hill's mean: bulk modulus 51.5 GPa, shear modulus 14.4 GPa, Young's modulus 39.6 GPa, Poisson's ratio 0.37."]}, "run_times": {"this_calculation": ["Our DFT code, PBEsol relaxation in a fixed cell for the elastic constants, 2 runs (2 atoms, 19×19×19 k-mesh, 3 steps): 16 to 22 s each on 16 vCPUs (Intel Xeon)."]}}